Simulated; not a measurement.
{"subject": "A step of wet etching: the Cd–Te bond of Cd(OH)(H₂O)₂–TeH, attacked in water by HCl, with 3 further water molecules", "context": "The cluster is a free molecule that stands for one site of CdTe, with no lattice to hold it. A metal starts with at most four neighbours here, fewer than it has in many solids, and so may react far more easily than its film. Its levels include its uptake of water, which is taken to be fast, so they aren't like for like with a nonmetal's. It can take up only the case's own few waters, which it shares with any second metal, so it may still have too few. The etchant is met in hydrochloric acid and the SC-2 clean. Clusters and etchants are crossed systematically, so this needn't be a workable etch, and one step's rate isn't a film's etch rate.", "cluster_smiles": "[OH][Cd:1](<-[OH2])(<-[OH2])[TeH:2]", "etchant_smiles": "[ClH:3]", "numbered_atoms": "1 is the centre, 2 leaves it, and 3 or an atom like it attacks. Protons on N, O, S and halogens are free to move, so the names are of the starting forms.", "total_charge": 0, "method": {"search": "A learned potential (OrbMol-v2), with a correction for the solvent that we fitted to DFT, searched at random for the complexes, intermediates and saddles, with protons passing directly or by way of the other molecules. It kept only paths on which the named etchant breaks the named bond, though a water may bind the centre too, and which leave the cluster's other bonds whole. So an attack by another of the molecules, on another bond or on a capping group may be faster. Most of that search ran on a quicker network that we taught to copy the potential, which then refined the lowest. A second search tried more of the waters on each metal, and other ways of sharing them and their protons, at the minima and saddles of the likelier paths, and a third did so again at those that then seemed to decide the barrier. DFT converged those that seemed clearly lower, and ωB97M-V chose among them. B3LYP-D4 binds each of a metal's ligands about 10 kJ/mol more weakly than ωB97M-V. That, and its liking for H₃O⁺, were then allowed for in choosing those forms, the paths and the side wells. All structures are closed shells, so no path by way of radicals, or of the solid's own electrons and holes, was searched.", "structures_and_vibrations": "B3LYP-D4 in PySCF, in a C-PCM continuum of water with SMD's radii (but at least 2 Å for metals), then converged the lowest candidates, followed each saddle downhill to both its ends by relaxations in short steps, and gave the vibrations, by differences of its forces. Its basis is def2-SVP on H to F, and def2-TZVP on heavier atoms without the main groups' f functions, with diffuse functions on N, chalcogens and halogens. Every structure, vibration and energy here is from DFT or beyond. ", "energies": "Final energies are single points by PySCF, in the def2-TZVPD basis with density fitting, in SMD's continuum of water at 25 °C, with SMD18's radii for Br and I and at least 2 Å for each metal. Elements past Kr have def2's scalar-relativistic core potentials, and there is no other relativity, no spin–orbit coupling and no counterpoise correction. The second continuum is C-PCM, with 1.2 times the van der Waals radii (1.32 Å for H, and at least 2.4 Å for metals) and no surface tensions. The values in a vacuum are on the same structures. There most ions with two or more negative charges don't bind their last electrons, which only the basis holds in. CCSD(T) is a composite estimate of its basis limit in a vacuum, with ωB97M-V's solvation energy added: Hartree–Fock in quadruple zeta, MP2's correlation extrapolated from triple and quadruple zeta (both by PySCF), and Psi4's DLPNO-CCSD(T) less its local MP2 in triple zeta, with its normal cut-offs, but for a tight one on pairs and looser ones on triples. The bases are jun-cc-pV(n+d)Z for H, B to F and Al to Cl, cc-pwCVnZ for the d block, and aug-cc-pwCVnZ less its highest diffuse shell for the heavier p block, with core potentials from Cu on. The d block's outer cores and the heavier p block's d shells are correlated, and other cores are frozen. On 14 small reactions of ours, the local approximation was 0.014 eV (0.6% of their mean size) from canonical CCSD(T) on average, and at most 0.04 eV (3%), and bound every complex a little too weakly.", "charges_and_bond_orders": "Charges, Wiberg's bond orders (both in intrinsic atomic orbitals) and frontier levels are ωB97M-V's in SMD. Atoms are numbered by their lines in that point's own structure, and angles are in degrees.", "free_energies": "A free energy adds to each method's energy the zero-point and thermal terms of a rigid rotor and harmonic oscillator, with Grimme's free-rotor entropy for soft modes, at 1 mol/L. Each state is the lowest arrangement that was found for it, with no symmetry number or entropy of conformers, so values are for one bond. Changes of conformer and of hydrogen bonds, the moves of protons away from an intermediate's centre or within the reactants' and products' complexes, and a metal's uptake of water are all taken to be fast.", "barriers_and_rates": "The barrier is the largest rise in free energy along the path, from the separate reactants, their complex, or any intermediate that is reached before that rise's top. B3LYP-D4, with estimated thermal terms, judges which minima off the path are so reached. But where such a minimum seemed deep enough to raise the barrier, and its way in lay within about 30 kJ/mol of that top, ωB97M-V at 25 °C settles it for all methods. Every method's barrier is along the path that is lowest by ωB97M-V, which needn't be its own lowest. Rates are Eyring's, with no tunnelling or recrossing. The continuum is that of pure water at 25 °C at every temperature, which is a rough stand-in for a hot or concentrated bath, and its own entropy is counted in the energy. Bringing molecules together costs a gas's entropy here, so a barrier from the separate reactants probably grows too fast with temperature, by roughly 15 kJ/mol in 100 K, and these rates give no reliable activation energy."}, "known_errors": "These calculations missed their check against measurements, in every method. On 31 measured rates of molecules in water, ωB97M-V's barriers are 13 kJ/mol (17%) off on average, which is over a hundredfold in rate. It orders 49 of 53 clearly different pairs of molecules' rates rightly, but its differences are about as far off as the measured ones are large. Against 19 etch rates of Si, Ge and their compounds, each taken as one site's barrier, it's 27 kJ/mol (30%) off, and orders only 16 of 21 clear pairs rightly, so it doesn't predict selectivities. Its 22 activation energies are 30 kJ/mol (51%) too low on average. No molecule tested an oxidation, fluoride's attack on Si, or any bond of Si or Ge but Si–O, and nothing tested HfO₂, ZrO₂, a low-k film or any III–V compound but AlN. For metals, ωB97M-V's barriers are 15 kJ/mol (29%) too low on average for eight exchanges on dissolved Al and Ga. Against nine etch rates of metals' oxides they are 44 (54%) too low, and order only 8 of 14 clear pairs rightly. In our own tests, three new searches in place of the one, with an earlier and less thorough way of following them up, moved 102 barriers by 4 kJ/mol (6%) on average, 13 of them by over 10, and by at most 26. Converging and vibrating the structures again in a triple-zeta basis on every atom moved 21 smaller cases' barriers by 1.2 kJ/mol (1.4%) on average, and by at most 4. The forces leave out the grid's response. Adding it, on a finer grid, moved 34 structures' free energies by 0.3 kJ/mol on average (0.4% of a typical barrier), and by at most 3.", "separate_reactants": {"about": "The zero of every level is the cluster alone at 1 mol/L, and the etchant together with its waters at 1 mol/L, each in the continuum. That leaves out the coming together of Cl⁻ and H₃O⁺ from a dilute bath, whose free energy is +22 kJ/mol by ωB97M-V at 1 mol/L, from three waters round each. Its metal has taken up no more water there, so the other levels include any that it then binds.", "cluster": {"centre": "Cd2", "centre's_charge": 1.39, "centre's_neighbours": [{"atoms": "Cd2–Te5", "group": "TeH, which leaves", "length_ang": 2.72, "bond_order": 0.5, "charge": -0.61}, {"atoms": "Cd2–O1", "group": "OH₂", "length_ang": 2.424, "bond_order": 0.06, "charge": -0.82, "hydrogen_bonds_accepted": 0, "angle_from_the_leaving_atom": 108}, {"atoms": "Cd2–O3", "group": "OH₂", "length_ang": 2.43, "bond_order": 0.06, "charge": -0.82, "hydrogen_bonds_accepted": 0, "angle_from_the_leaving_atom": 108}, {"atoms": "Cd2–O4", "group": "OH", "length_ang": 2.118, "bond_order": 0.23, "charge": -1.2, "hydrogen_bonds_accepted": 0, "angle_from_the_leaving_atom": 150}], "highest_filled_eV": -8.084, "lowest_empty_eV": 0.487, "imaginary_modes_counted_as_real_per_cm": ["129i", "20i"]}, "etchant_with_its_waters": {"molecules": "Cl⁻ + H₃O⁺ + 2 H₂O", "highest_filled_eV": -9.665}}, "mechanism": "binding first: the metal takes a new group, beside its waters or in place of one, and the bond breaks afterwards", "lowest_path_found": [{"point": "the reactants' complex", "molecules": "CdTeH₉O₄⁺ + Cl⁻ + 2 H₂O", "free_energy_at_25_C_kJ_per_mol": {"ωB97M-V": -75.0, "PBE0-D3(BJ)": -68.9, "r²SCAN-D4": -69.3, "LC-ωPBE-D3(BJ)": -68.5, "ωB97M-V in C-PCM": -91.6}, "energy_without_thermal_terms_by_ωB97M-V_kJ_per_mol": -148.6, "centre": "Cd2", "centre's_charge": 1.42, "centre's_neighbours": [{"atoms": "Cd2–Te5", "group": "TeH, which leaves", "length_ang": 2.74, "bond_order": 0.49, "charge": -0.63}, {"atoms": "Cd2–O1", "group": "OH₂", "length_ang": 2.339, "bond_order": 0.09, "charge": -0.83, "hydrogen_bonds_accepted": 0, "angle_from_the_leaving_atom": 128}, {"atoms": "Cd2–O3", "group": "OH₂", "length_ang": 2.333, "bond_order": 0.1, "charge": -0.83, "hydrogen_bonds_accepted": 0, "angle_from_the_leaving_atom": 130}, {"atoms": "Cd2–O4", "group": "OH₂", "length_ang": 2.441, "bond_order": 0.07, "charge": -0.82, "hydrogen_bonds_accepted": 0, "angle_from_the_leaving_atom": 103}, {"atoms": "Cd2–O8", "group": "OH₂", "length_ang": 2.432, "bond_order": 0.07, "charge": -0.83, "hydrogen_bonds_accepted": 0, "angle_from_the_leaving_atom": 103}]}, {"point": "saddle 1", "what": "Between the two ends of its descents, Cd2–Cl6 forms.", "unstable_mode_per_cm": "68i", "that_mode_mostly_changes": ["Cd2–Cl6"], "free_energy_at_25_C_kJ_per_mol": {"ωB97M-V": -68.3, "PBE0-D3(BJ)": -56.8, "r²SCAN-D4": -59.1, "LC-ωPBE-D3(BJ)": -60.2, "ωB97M-V in C-PCM": -84.2}, "energy_without_thermal_terms_by_ωB97M-V_kJ_per_mol": -133.9, "centre": "Cd2", "centre's_charge": 1.43, "centre's_neighbours": [{"atoms": "Cd2–Te5", "group": "TeH, which leaves", "length_ang": 2.782, "bond_order": 0.42, "charge": -0.64}, {"atoms": "Cd2–O1", "group": "OH₂", "length_ang": 2.367, "bond_order": 0.09, "charge": -0.83, "hydrogen_bonds_accepted": 0, "angle_from_the_leaving_atom": 105}, {"atoms": "Cd2–O3", "group": "OH₂", "length_ang": 2.484, "bond_order": 0.07, "charge": -0.82, "hydrogen_bonds_accepted": 0, "angle_from_the_leaving_atom": 95}, {"atoms": "Cd2–O4", "group": "OH₂", "length_ang": 2.411, "bond_order": 0.08, "charge": -0.82, "hydrogen_bonds_accepted": 0, "angle_from_the_leaving_atom": 105}, {"atoms": "Cd2–Cl6", "group": "Cl", "length_ang": 3.013, "bond_order": 0.07, "charge": -0.78, "hydrogen_bonds_accepted": 3, "angle_from_the_leaving_atom": 165}, {"atoms": "Cd2–O8", "group": "OH₂", "length_ang": 2.394, "bond_order": 0.08, "charge": -0.81, "hydrogen_bonds_accepted": 0, "angle_from_the_leaving_atom": 113}], "other_imaginary_modes_counted_as_real_per_cm": ["10i"]}, {"point": "intermediate 1", "what": "an intermediate with the bond whole, and a new group other than water on the metal", "molecules": "CdTeH₅O₂Cl + 4 H₂O", "free_energy_at_25_C_kJ_per_mol": {"ωB97M-V": -90.4, "PBE0-D3(BJ)": -90.4, "r²SCAN-D4": -84.3, "LC-ωPBE-D3(BJ)": -85.7, "ωB97M-V in C-PCM": -101.1}, "energy_without_thermal_terms_by_ωB97M-V_kJ_per_mol": -165.6, "centre": "Cd2", "centre's_charge": 1.37, "centre's_neighbours": [{"atoms": "Cd2–Te5", "group": "TeH, which leaves", "length_ang": 2.743, "bond_order": 0.47, "charge": -0.59}, {"atoms": "Cd2–O1", "group": "OH₂", "length_ang": 2.354, "bond_order": 0.08, "charge": -0.85, "hydrogen_bonds_accepted": 0, "angle_from_the_leaving_atom": 109}, {"atoms": "Cd2–O4", "group": "OH₂", "length_ang": 2.346, "bond_order": 0.09, "charge": -0.85, "hydrogen_bonds_accepted": 0, "angle_from_the_leaving_atom": 111}, {"atoms": "Cd2–Cl6", "group": "Cl", "length_ang": 2.501, "bond_order": 0.22, "charge": -0.78, "hydrogen_bonds_accepted": 1, "angle_from_the_leaving_atom": 136}]}, {"point": "saddle 2", "what": "Between the two ends of its descents, Cd2–Te5 breaks.", "unstable_mode_per_cm": "58i", "that_mode_mostly_changes": ["Cd2–Te5"], "free_energy_at_25_C_kJ_per_mol": {"ωB97M-V": -33.4, "PBE0-D3(BJ)": -24.4, "r²SCAN-D4": -24.5, "LC-ωPBE-D3(BJ)": -29.4, "ωB97M-V in C-PCM": -39.3}, "energy_without_thermal_terms_by_ωB97M-V_kJ_per_mol": -102.1, "centre": "Cd2", "centre's_charge": 1.52, "centre's_neighbours": [{"atoms": "Cd2–Te5", "group": "TeH, which leaves", "length_ang": 3.736, "bond_order": 0.05, "charge": -0.73}, {"atoms": "Cd2–O1", "group": "OH₂", "length_ang": 2.319, "bond_order": 0.12, "charge": -0.82, "hydrogen_bonds_accepted": 0, "angle_from_the_leaving_atom": 76}, {"atoms": "Cd2–O3", "group": "OH₂", "length_ang": 2.355, "bond_order": 0.1, "charge": -0.8, "hydrogen_bonds_accepted": 0, "angle_from_the_leaving_atom": 69}, {"atoms": "Cd2–Cl6", "group": "Cl", "length_ang": 2.473, "bond_order": 0.26, "charge": -0.82, "hydrogen_bonds_accepted": 0, "angle_from_the_leaving_atom": 169}, {"atoms": "Cd2–O8", "group": "OH₂", "length_ang": 2.373, "bond_order": 0.1, "charge": -0.81, "hydrogen_bonds_accepted": 0, "angle_from_the_leaving_atom": 67}, {"atoms": "Cd2–O9", "group": "OH₂", "length_ang": 2.368, "bond_order": 0.1, "charge": -0.79, "hydrogen_bonds_accepted": 1, "angle_from_the_leaving_atom": 90}]}, {"point": "the products' complex", "molecules": "CdH₁₀O₅Cl⁺ + TeH⁻ + H₂O", "free_energy_at_25_C_kJ_per_mol": {"ωB97M-V": -49.2, "PBE0-D3(BJ)": -32.4, "r²SCAN-D4": -37.6, "LC-ωPBE-D3(BJ)": -42.9, "ωB97M-V in C-PCM": -60.6}, "energy_without_thermal_terms_by_ωB97M-V_kJ_per_mol": -107.9, "centre": "Cd2", "centre's_charge": 1.53, "centre's_neighbours": [{"atoms": "Cd2–Te5", "group": "TeH, which leaves", "length_ang": 4.645, "bond_order": 0, "charge": -0.77}, {"atoms": "Cd2–O1", "group": "OH₂", "length_ang": 2.39, "bond_order": 0.09, "charge": -0.81, "hydrogen_bonds_accepted": 0}, {"atoms": "Cd2–O3", "group": "OH₂", "length_ang": 2.391, "bond_order": 0.09, "charge": -0.81, "hydrogen_bonds_accepted": 0}, {"atoms": "Cd2–O4", "group": "OH₂", "length_ang": 2.359, "bond_order": 0.1, "charge": -0.82, "hydrogen_bonds_accepted": 0}, {"atoms": "Cd2–Cl6", "group": "Cl", "length_ang": 2.494, "bond_order": 0.26, "charge": -0.82, "hydrogen_bonds_accepted": 0}, {"atoms": "Cd2–O7", "group": "OH₂", "length_ang": 2.401, "bond_order": 0.08, "charge": -0.81, "hydrogen_bonds_accepted": 0}, {"atoms": "Cd2–O8", "group": "OH₂", "length_ang": 2.376, "bond_order": 0.09, "charge": -0.82, "hydrogen_bonds_accepted": 0}]}], "barrier": {"at_25_C_kJ_per_mol": {"ωB97M-V": 57.0, "PBE0-D3(BJ)": 66.0, "r²SCAN-D4": 59.8, "LC-ωPBE-D3(BJ)": 56.2, "ωB97M-V in C-PCM": 61.8}, "range_over_the_methods_kJ_per_mol": 9.8, "that_range_as_percent_of_ωB97M-V's_barrier": 17, "by_ωB97M-V_it_runs": "from intermediate 1 to saddle 2", "its_parts_by_ωB97M-V_kJ_per_mol": {"energy_in_a_vacuum": 109.8, "the_continuum": -46.3, "zero_point_energy": -5.8, "thermal_enthalpy": 0.4, "minus_T_times_entropy": -1.1}, "the_same_rise_by_the_structures'_B3LYP-D4_kJ_per_mol": 69.8}, "rates": [{"celsius": 25, "barrier_by_ωB97M-V_kJ_per_mol": 57.0, "log10_of_the_rate_per_second_with_1_mol_per_L_of_etchant_with_its_parts_together": {"ωB97M-V": 2.8, "PBE0-D3(BJ)": 1.2, "r²SCAN-D4": 2.3, "LC-ωPBE-D3(BJ)": 2.9, "ωB97M-V in C-PCM": 2.0}}, {"celsius": 80, "barrier_by_ωB97M-V_kJ_per_mol": 57.0, "log10_of_the_rate_per_second_with_1_mol_per_L_of_etchant_with_its_parts_together": {"ωB97M-V": 4.4, "PBE0-D3(BJ)": 3.1, "r²SCAN-D4": 4.0, "LC-ωPBE-D3(BJ)": 4.5, "ωB97M-V in C-PCM": 3.7}}], "net_reaction": {"about": "That bond's reaction with the neutral reagent, between separate molecules in the continuum with no explicit water, each at 1 mol/L but for water, which is pure. Against eight measured equilibria, ωB97M-V's net reactions are 28 kJ/mol (109%) too favourable for the four in which HF replaces a borate's OH, and 6 (47%) off on average for the rest.", "smiles": "Cl + [OH][Cd](<-[OH2])(<-[OH2])[TeH] >> [OH][Cd](<-[OH2])(<-[OH2])[Cl] + [TeH2]", "free_energy_at_25_C_kJ_per_mol": {"ωB97M-V": -15.3, "PBE0-D3(BJ)": -7.9, "r²SCAN-D4": -12.5, "LC-ωPBE-D3(BJ)": -13.1, "CCSD(T)": -12.7, "ωB97M-V in C-PCM": -9.5}, "energy_without_thermal_terms_by_ωB97M-V_kJ_per_mol": -10.6}, "other_saddles_or_held_points": {"about": "These are the structures' own B3LYP-D4 energies, with no thermal terms, above the reactants' complex. None is on the paths above.", "list": [{"between": ["intermediate 1", "an intermediate with the bond whole, and a new group other than water on the metal"], "is_a_saddle": true, "energy_kJ_per_mol": 111.0, "changing_bonds_ang": ["O–H 1.53", "Te–H 1.78", "O–H 1.53", "O–H 1.03"]}, {"between": ["the products' complex", "an intermediate with the bond whole, and a new group other than water on the metal"], "is_a_saddle": true, "energy_kJ_per_mol": 123.7, "changing_bonds_ang": ["Cd–Te 3.75"]}]}, "starts_in_the_search": 12813, "doubts": ["Some of these results are doubtful; see the notes after them."], "series": ["Cd(OH)(H₂O)₂ bound to a chalcogen, in which what changes is the group that leaves", "Cd(OH)(H₂O)₂–TeH with each etchant"], "structures_ang": {"the separate cluster": ["O 1.223 1.472 0.033", "Cd -0.335 -0.286 0.630", "O -0.060 -0.967 -1.686", "O 1.153 -1.605 1.361", "Te -2.796 0.845 0.886", "H 2.083 1.330 0.463", "H -0.925 -1.140 -2.092", "H 0.412 -1.815 -1.740", "H 0.912 2.325 0.378", "H 0.838 -2.005 2.184", "H -2.505 1.846 -0.415"], "the reactants' complex": ["O -1.337 0.883 -0.964", "Cd 0.535 -0.415 -1.494", "O 1.355 -0.966 0.619", "O 1.649 1.717 -1.082", "Te 1.458 -1.103 -3.981", "Cl 1.687 1.835 2.043", "O -1.073 -1.699 1.710", "O -0.993 -2.232 -0.964", "O -1.304 1.021 1.744", "H -1.389 0.990 0.022", "H 1.568 -0.136 1.107", "H 0.606 -1.359 1.125", "H 2.567 1.666 -1.392", "H 1.713 1.853 -0.105", "H 2.144 0.400 -4.205", "H -0.393 1.356 1.942", "H -1.228 1.781 -1.313", "H -1.317 -2.197 2.504", "H -1.835 -2.099 -1.426", "H -1.198 -2.138 -0.004", "H -1.299 -0.754 1.881", "H -1.914 1.596 2.232"], "saddle 1": ["O 2.041 -0.468 -1.246", "Cd -0.245 -0.176 -0.704", "O -2.335 -0.136 0.639", "O 0.494 1.542 0.817", "Te -1.317 1.194 -2.875", "Cl 0.258 -1.449 1.981", "O -2.029 2.640 0.463", "O -0.505 -2.551 -0.866", "O 3.175 -1.710 0.873", "H 2.122 -1.032 -2.030", "H -2.424 0.833 0.767", "H -1.968 -0.477 1.474", "H -0.323 2.086 0.891", "H 0.539 1.022 1.640", "H 0.141 1.929 -3.213", "H 2.543 -0.934 -0.525", "H -0.384 -2.765 0.080", "H -1.982 2.603 -0.515", "H -1.423 -2.798 -1.068", "H 2.334 -1.671 1.383", "H -2.503 3.459 0.676", "H 3.791 -1.141 1.360"], "intermediate 1": ["O 1.746 -0.459 0.590", "Cd 0.794 1.694 0.596", "O 1.723 -0.452 -2.195", "O -1.380 0.984 0.075", "Te 1.856 3.154 -1.470", "Cl 0.565 1.957 3.072", "O -0.864 -1.153 -1.552", "O -0.377 -2.122 1.063", "O -1.765 -0.185 2.563", "H 1.034 -1.104 0.842", "H 2.297 -0.825 -2.882", "H 1.821 0.521 -2.263", "H -1.727 0.563 0.893", "H -1.280 0.242 -0.572", "H 0.336 3.451 -2.089", "H 0.030 -0.961 -1.921", "H -0.690 -1.938 0.152", "H -1.419 -1.414 -2.302", "H -0.928 -1.546 1.635", "H 1.891 -0.618 -0.370", "H -1.129 0.432 2.983", "H -2.535 -0.220 3.151"], "saddle 2": ["O 1.955 -0.083 -1.091", "Cd -0.146 -1.054 -0.949", "O -2.442 -0.632 -0.636", "O -1.524 0.970 2.211", "Te -0.849 2.615 -0.912", "Cl 0.122 -3.469 -1.404", "O 2.748 -0.597 1.435", "O -0.542 -0.147 -3.106", "O 0.023 -1.046 1.413", "H 1.805 0.872 -1.199", "H 2.997 0.164 1.982", "H -2.416 0.340 -0.520", "H -0.551 -0.316 1.786", "H -1.159 1.520 2.922", "H 0.686 2.539 -0.261", "H -2.747 -0.980 0.219", "H -1.458 1.529 1.402", "H 2.376 -0.185 -0.195", "H 0.250 -0.208 -3.666", "H -0.605 0.801 -2.850", "H -0.319 -1.874 1.786", "H 1.797 -0.760 1.633"], "the products' complex": ["O -1.444 1.386 1.681", "Cd -1.067 0.436 -0.480", "O 0.973 1.668 -0.679", "O 0.308 -0.952 0.842", "Te 1.950 1.817 2.772", "Cl -2.558 1.919 -1.821", "O -2.704 -1.239 0.045", "O -0.369 -0.973 -2.261", "O 1.928 -1.994 -1.143", "H -1.822 2.278 1.621", "H 1.348 1.729 0.234", "H 0.818 2.589 -0.946", "H 0.811 -0.348 1.423", "H 0.977 -1.363 0.247", "H 2.454 0.248 3.048", "H -0.553 1.514 2.089", "H -2.636 -1.497 0.979", "H -3.611 -0.905 -0.055", "H 0.498 -1.367 -2.005", "H -0.196 -0.461 -3.067", "H 2.127 -2.942 -1.199", "H 2.768 -1.543 -1.326"]}, "notes_on_the_results": {"doubts": ["For the separate cluster: a further imaginary mode of 129i cm⁻¹ remained, though it was pushed along that mode and relaxed again."]}, "run_times": ["search by a learned potential (OrbMol-v2) plus a model of solvation, 7 runs (11 to 22 atoms): 84 to 1,186 s each on 16 vCPUs (AMD EPYC, Intel Xeon).", "convergence of saddles, with the descents to their ends, by B3LYP-D4 in C-PCM water, in PySCF, 8 runs (22 atoms): 243 to 1,500 s each on 8 vCPUs (AMD EPYC, Intel Xeon).", "relaxation of the lowest candidates by B3LYP-D4 in C-PCM water, in PySCF, 6 runs (22 atoms): 39 to 405 s each on 8 vCPUs (AMD EPYC, Intel Xeon).", "vibrations by B3LYP-D4 in C-PCM water, in PySCF, 9 runs (22 atoms): 630 to 1,500 s each on 16 vCPUs (AMD EPYC, Intel Xeon).", "def2-TZVPD single points in PySCF, in four functionals in SMD water, and in ωB97M-V also in C-PCM and a vacuum, 15 runs (2 to 22 atoms): 9 to 839 s each on 4 vCPUs (AMD EPYC, Intel Xeon).", "relaxation of the lowest candidates by B3LYP-D4 in C-PCM water, in PySCF, 6 runs (2 to 11 atoms): 14 to 324 s each on 4 vCPUs (AMD EPYC).", "vibrations by B3LYP-D4 in C-PCM water, in PySCF, 5 runs (2 to 11 atoms): 7 to 253 s each on 4 vCPUs (AMD EPYC).", "search by a learned potential (OrbMol-v2) plus a model of solvation, 3 runs (2 to 10 atoms): 9 to 265 s each on 4 vCPUs (AMD EPYC)."]}